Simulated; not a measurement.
{"formula": "AgVO2(IO3)2", "space_group": "Pccn", "property": "a calculation that gave no result", "of": "relaxed structure and ground state", "method": {"name": "rVV10", "program": "VASP 6.6.1", "in_general": "The crystal is relaxed with density functional theory in VASP, a plane-wave PAW code, using rVV10, a nonlocal van der Waals functional, with spin. DFT starts from a learned potential's guess (PET-MAD or PET-OMat) where that lies near the starting structure, and from the starting structure too where the guess goes far. A few collinear magnetic orders are tried wherever a moment survives, and the relaxation keeps the starting symmetry unless such an order lowers it. All this is at 0 K, for perfectly ordered crystals, without zero-point energy, spin–orbit coupling or a Hubbard U. VASP gives the energies, forces and stresses, and our own optimiser moves the atoms and the cell, with the stress corrected for the finite cutoff."}, "notes": ["Its times may leave out other runs that it had begun."], "structure": {"relaxed_in": null, "starting_structure": "a measured one from the Crystallography Open Database", "before_relaxation": {"space_group": "Pccn", "cell": {"a": 10.709, "b": 17.599, "c": 14.286}, "sites": [["Ag", "8e", 0.2408, 0.135, 0.2419], ["Ag", "8e", 0.2472, 0.1305, 0.0127], ["V", "8e", 0.2363, 0.605, 0.2347], ["V", "8e", 0.2375, 0.6113, 0.9906], ["I", "8e", 0.0036, 0.5125, 0.3763], ["I", "8e", 0.014, 0.217, 0.6242], ["I", "8e", 0.0176, 0.7065, 0.6231], ["I", "8e", 0.0403, 0.0181, 0.3755], ["O", "8e", 0.0689, 0.1196, 0.6229], ["O", "8e", 0.0716, 0.1034, 0.1226], ["O", "8e", 0.1015, 0.1341, 0.8796], ["O", "8e", 0.1036, 0.1126, 0.3793], ["O", "8e", 0.107, 0.2466, 0.7253], ["O", "8e", 0.1085, 0.6657, 0.7213], ["O", "8e", 0.1101, 0.2498, 0.0274], ["O", "8e", 0.112, 0.5272, 0.2759], ["O", "8e", 0.1161, 0.5231, 0.4722], ["O", "8e", 0.1189, 0.6729, 0.5283], ["O", "8e", 0.1263, 0.6679, 0.024], ["O", "8e", 0.1288, 0.5194, 0.9771], ["O", "8e", 0.1345, 0.5142, 0.778], ["O", "8e", 0.1404, 0.674, 0.2209], ["O", "8e", 0.242, 0.6294, 0.8755], ["O", "8e", 0.2495, 0.5663, 0.1263]]}}, "notes_on_the_results": {"notes": ["VASP was stopped at our time limit for one cycle."]}, "run_times": {"this_calculation": ["The learned potential PET-OMat, first guess at the structure, which DFT may not use (192 atoms): 44 s on 4 vCPUs (AMD EPYC).", "VASP, rVV10 single point, 5 runs (192 atoms): from 78 min (2 k-points, light settings) to 8.0 h (12 k-points) on 32 vCPUs, summing to 24 h.", "The learned potential PET-OMat, finite-difference Hessian to precondition DFT's relaxation, 3 runs (192 atoms): 58 to 96 s each on 4 vCPUs, summing to 4.1 min.", "VASP, rVV10 relaxation, unfinished (192 atoms, 2 k-points): 10 h on 32 vCPUs (AMD EPYC).", "VASP, rVV10 relaxation, 2 runs (192 atoms, 2 k-points): 4.3 h (3 steps) and 9.9 h (6 steps) on 32 vCPUs (AMD EPYC).", "VASP, rVV10 single point with band energies, unfinished, 3 runs (192 atoms): from 7.0 h (12 k-points) to 10 h (4 k-points) on 32 vCPUs (AMD EPYC), summing to 25 h.", "VASP, check of an input that wasn't run, unfinished: 2 s on 32 vCPUs (AMD EPYC).", "Together these used 2338 vCPU-hours."]}}